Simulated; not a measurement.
{"formula": "MoRh3", "space_group": "P6_3/mmc", "property": "surface energy and work function", "of": {"face": "(1 0 -1 1)", "termination": "2 Rh, with MoRh at 1.07 Å beneath it as cut"}, "method": {"name": "r²SCAN on a slab", "program": "dft", "known_error": "In our r²SCAN tests, work functions were 0.2 eV too low on average and up to 0.7 (37 faces of 16 crystals), and five elements' mean surface energies within 21% of measurement; compounds' are untested."}, "notes": ["The surface stress is rough: in our test on one face of a metal, it went from 0.8 to 1.9 N/m with the mesh and the thickness.", "The cut breaks 28.5 Mo–Rh (2.68 to 2.73 Å) and 28.5 Rh–Rh (2.68 to 2.73 Å) bonds per nm², for the two new faces together.", "The slab is bare and stoichiometric. A learned potential (PET-OMat) chose its cut and starting positions, from which r²SCAN relaxed it. A reconstruction may have been missed, and no other thickness was tried."], "structure": {"cell": {"a": 5.459, "c": 4.339}, "sites": [["Mo", "2c", "1/3", "2/3", 0.25], ["Rh", "6h", 0.8333, 0.6666, 0.25]], "relaxed_in": "r²SCAN", "starting_structure": "a measured one from the Crystallography Open Database", "slab": {"atoms": 32, "thickness_A": 12.8, "surface_cell": {"a": 5.46, "b": 6.97, "gamma": 67.0}}}, "values": {"surface_energy_J_per_m2": 2.9, "work_function_eV": 4.49, "tensile_surface_stress_averaged_over_directions_N_per_m": 3.8, "outer_atoms_move_out_from_slab_middle_A": {"Rh": -0.12}}, "ground_state": {"method": "r²SCAN", "program": "dft", "energy_above_hull_meV_per_atom": 0, "magnetic_order": "none"}, "notes_on_the_results": {"notes": ["Another cut of this face gives 2.94 J/m²."]}, "run_times": {"this_property": ["The learned potential PET-OMat, first guess at the structure, which DFT may not use (8 atoms): 6 s on 4 vCPUs (AMD EPYC).", "The learned potential PET-OMat, screening and relaxations of candidate slabs, 3 runs (at most 112 atoms): from 35 s (1 face) to 1.9 min (12 faces) on 16 vCPUs, summing to 3.4 min.", "r²SCAN relaxation in a fixed cell, 4 runs (cell with vacuum): from 37 s (24 atoms, 49 k-points, 4 steps) to 3.4 min (32 atoms, 49 k-points, 6 steps) on 16 vCPUs (AMD EPYC), summing to 6.8 min.", "r²SCAN single point, 4 runs (cell with vacuum): from 12 s (24 atoms, 100 k-points) to 60 s (32 atoms, 100 k-points) on 16 vCPUs (AMD EPYC), summing to 2.5 min.", "r²SCAN single point, 3 runs (8 atoms): from 19 s (1,500 k-points) to 80 s (1,820 k-points) on 4 vCPUs (AMD EPYC), summing to 2.8 min.", "Together these used 3.5 vCPU-hours.", "These runs were for 4 cuts of its faces together."]}}